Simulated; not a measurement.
{"formula": "BaCaMn2O5", "space_group": "P4/mmm", "property": "electronic permittivity and Born charges", "method": {"name": "HSE06 perturbation theory, with the ions held, on the structure from r²SCAN+U (U = 1.7 eV on Mn), in its magnetic order", "program": "dft", "known_error": "In our tests of HSE06 on 15 magnetic insulators, beside four in which it gave no value or didn't finish, the electronic permittivity was typically 6% from the measured one, and no crystal's mean error was much over 10%, except in two compounds of Eu, whose values were 20 and 51% too high."}, "notes": ["The indices and the reflectance, at normal incidence, hold well below the gap and above the vibrations, and the polarisability is by Clausius and Mossotti's relation. A single permittivity is a mean over directions, and the single index and the reflectance follow from the mean electronic permittivity. The principal indices are listed lowest first, and the birefringence is their spread.", "Tensors have x along a and y in the plane of a and b, and a Born tensor is that of the atom at its site's listed position, with a row for each direction of the field. An element's sites are numbered in the structure's order.", "The structure's stability wasn't tested in HSE06.", "The remaining notes are on the crystal's structure and ground state.", "In our tests on oxides, the gap in r²SCAN with a U missed measured ones by 0.5 eV on average, and was about as often too wide as too narrow.", "r²SCAN+U can choose the wrong magnetic order, or give one to a crystal that really has none."], "caution": "The crystal's structure or ground state is in some doubt; see the notes after the results.", "structure": {"cell": {"a": 3.833, "c": 7.633}, "sites": [["Ba", "1a", 0, 0, 0], ["Ca", "1b", 0, 0, 0.5], ["Mn", "2h", 0.5, 0.5, 0.267], ["O", "1c", 0.5, 0.5, 0], ["O", "4i", 0, 0.5, 0.3009]], "relaxed_in": "r²SCAN+U (U = 1.7 eV on Mn)", "starting_structure": "a calculated one from the Alexandria database"}, "values": {"electronic_permittivity": 4.95, "refractive_index": 2.22, "principal_refractive_indices": [2.104, 2.282, 2.282], "birefringence": 0.179, "reflectance_below_the_gap": 0.144, "electronic_polarisability_Å3_per_formula_unit": 15.2, "electronic_permittivity_tensor": [[5.21, 0, 0], [0, 5.21, 0], [0, 0, 4.42]], "born_charges_e": [{"site": "Ba", "mean": 2.7, "tensor": [[2.89, 0, 0], [0, 2.89, 0], [0, 0, 2.33]]}, {"site": "Ca", "mean": 2.49, "tensor": [[2.17, 0, 0], [0, 2.17, 0], [0, 0, 3.13]]}, {"site": "Mn", "mean": 3.75, "tensor": [[4.6, 0, 0], [0, 4.6, 0], [0, 0, 2.03]]}, {"site": "O1", "mean": -2.43, "tensor": [[-2.15, 0, 0], [0, -2.15, 0], [0, 0, -2.98]]}, {"site": "O2", "mean": -2.57, "tensor": [[-4.37, 0, 0], [0, -1.69, 0], [0, 0, -1.64]]}]}, "ground_state": {"method": "r²SCAN+U", "program": "dft", "energy_above_hull_meV_per_atom": 8, "magnetic_order": "antiferromagnetic"}, "notes_on_the_results": {"notes": ["The remaining notes are on the crystal's structure and ground state.", "In rougher runs, whose k-points may differ, another magnetic order lies only 2.9 meV per Mn above the one that is given, and has a gap in r²SCAN+U that is about 1.3 eV narrower."]}, "run_times": {"this_property": ["HSE06 single point (18 atoms, 36 k-points, spin-polarised): 90 s on 16 vCPUs (AMD EPYC).", "HSE06 DFPT permittivity and Born charges with their ground state (18 atoms, 36 k-points, further k-points of its own for the field's response, spin-polarised): 7.9 min on 32 vCPUs (Intel Xeon).", "Together these used 4.6 vCPU-hours."]}}